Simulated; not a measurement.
{"formula": "RbOsH2Br8", "space_group": "P-1", "property": "effective masses", "method": {"name": "r²SCAN+rVV10 without spin–orbit coupling or phonons, as the bare bands' conductivity masses, averaged over each edge's carriers at 300 K", "program": "The DFT code and BoltzTraP2 26.3.1"}, "notes": ["A carrier's mass is the harmonic mean over directions.", "The distance to the next band is the least at one k-point, among the states within 0.1 eV of the edge.", "Spin–orbit coupling on its heavy atoms can change the masses markedly.", "The moments are held in their order, which a real crystal may have lost at 300 K. Another order, even of nearly the same energy, can halve or double a heavy mass.", "The remaining notes are on the crystal's structure and ground state.", "Without a U, the gap in r²SCAN+rVV10 of a compound with moments on an open d shell can be several times too narrow.", "With spin–orbit coupling a gap in r²SCAN+rVV10 is usually too narrow, so it needn't be nearer the real one than the gap without.", "The magnetic orders were compared without spin–orbit coupling, which is strong on Os, and can change which is lowest.", "r²SCAN+rVV10 can choose the wrong magnetic order, or give one to a crystal that really has none."], "caution": "Some of these results are doubtful; see the notes after them.", "values": {"electron_mass_mₑ": 4.3, "electron_masses_by_direction_mₑ": {"along a": 1.6, "at 19° from [1−1−1]": 27, "at 18° from [01−1]": 38}, "electron_density_of_states_mass_mₑ": 5.6, "effective_density_of_conduction_states_at_300_K_per_cm3": 3.4e+20, "distance_to_the_next_conduction_band_of_its_spin_eV": 0.08, "hole_mass_mₑ": 7.6, "hole_masses_by_direction_mₑ": {"at 14° from b": 5.0, "at 20° from the normal to the bc plane": 8.0, "at 19° from the normal to the ab plane": 14}, "hole_density_of_states_mass_mₑ": 7.5, "effective_density_of_valence_states_at_300_K_per_cm3": 5.2e+20, "distance_to_the_next_valence_band_of_its_spin_eV": 0.01}, "structure": {"cell": {"a": 6.485, "b": 6.483, "c": 9.122, "alpha": 76.9, "beta": 83.64, "gamma": 60.75}, "sites": [["Rb", "1a", 0, 0, 0], ["Os", "1g", 0, 0.5, 0.5], ["H", "2i", 0.3324, 0.3918, 0.1483], ["Br", "2i", 0.0013, 0.7673, 0.6498], ["Br", "2i", 0.3054, 0.1475, 0.6646], ["Br", "2i", 0.3155, 0.5482, 0.3373], ["Br", "2i", 0.3417, 0.3269, 0.0015]], "relaxed_in": "r²SCAN+rVV10", "starting_structure": "a calculated one from the Alexandria database"}, "ground_state": {"method": "r²SCAN+rVV10", "program": "dft", "energy_above_hull_meV_per_atom": 8, "magnetic_order": "antiferromagnetic"}, "notes_on_the_results": {"notes": ["The gap of these bands, 0.87 eV, is well under HSE06's, 1.61, so their edges may be other states than the real ones, or have other shapes.", "The magnetic cell is twice as large as the crystal's primitive cell. That folds the bands, so the next band can be the same one, brought from another wavevector.", "The remaining notes are on the crystal's structure and ground state.", "The crystal's relaxation moved far from the starting structure.", "The crystal's strongest bonds, judged by their lengths, formed layers before its relaxation, and now form a three-dimensional network."], "on_the_method": {"known_error": "We have no test on magnets or on bands as narrow as its electrons' and holes', whose masses depend strongly on the functional, and whose real carriers often hop as small polarons."}}, "run_times": {"this_property": ["r²SCAN+rVV10 single point with band energies, 5 runs (24 atoms, 72 k-points, spin-polarised): from 36 s (bands at 50 k-points) to 2.7 min (bands at 320 k-points) on 16 vCPUs (Intel Xeon), summing to 8.1 min.", "BoltzTraP2, band interpolation and Boltzmann transport (24 atoms, 22 bands, 543 irreducible k-points): 8 s on 4 vCPUs (Intel Xeon).", "Together these used 2.2 vCPU-hours."]}}